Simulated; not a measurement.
{"material": "amorphous SiO₂/largely crystalline HfO₂ with an oxide layer of B, at 3.6×10¹⁴ cations/cm²", "family": "thinner and thicker dipole layers between amorphous silica and largely crystalline hafnia", "design": {"dopant": "B", "codopant": null, "share": 50, "cations": 4}, "added_cations_1e14_per_cm2": {"B": 3.63}, "method": "Learned potentials made this structure. NEP89 quenched the two films, and PET-MAD relaxed them, and then, with every mass set to 25 u, melted the middle of the stack at 5000 K, held it at 3200 K for 4.5 ps, cooled it to 1400 K in 9 ps and then to 100 K, and relaxed it. r²SCAN at 500 eV (PAW, Γ point, dipole correction) then relaxed it for up to 12 steps, towards 0.12 eV/Å. Atoms tagged 0 stayed where the potentials put them, and those tagged 2 moved as one body. The undoped stacks' and crystalline oxides' values were calculated beforehand in the DFT code, with the same PAW files. A threshold shift is the vacuum step of a blank, which is the same stack with a layer of HfO₂, less this stack's. The blank's layer has as many cations as this one. What HSE06 adds to the blank is taken from a blank with eight. No cell was tested for whether bonds still join the silica to the hafnia.", "check_against_measurements": "At this dose the method failed its check. With La, Al and Y, mean shifts from the blank were 0.165 V off, where predicting no shift gives 0.166, though the three came out in the measured order. From the stack with no layer, which wasn't the check's zero, they were 0.05 V off. The measured values were interpolated or scaled from other doses, and the other elements and quantities are unchecked at this one. No measured shift was compared for B.", "limits": "There is no silicon channel, gate metal or fixed charge, and the layer was put at the interface by hand. The potentials have no explicit long-range electrostatics. PET-MAD's energies favour large dipoles more than r²SCAN's do, so it probably exaggerates differences between layers. The slab's free faces can set its gap. The melt's height is fixed by an assumed volume for each oxide, which the added thickness mostly repeats.", "note": "This is one small glass. Its step scatters from glass to glass by 0.6 to 1.2 V, depending on the layer, so only the mean of many is a prediction. A state's shares are as the DFT code divides it among the atoms, and another division would give other shares.", "zero_of_the_shifts": "The blank only adds HfO₂ to HfO₂, which should shift nothing, yet its vacuum step lies 0.21 ± 0.05 V from that of the stack with no layer, for an unknown cause. So the zero of these shifts is unsure by about that much, and those from the blank were mostly more negative than the measured ones. This layer's mean shift is negative from the blank and positive from the stack with no layer, so the calculation doesn't show which way it moves a threshold.", "threshold_shift_of_all_cells_V": {"mean": -0.098, "standard_error": 0.08, "cells": 127, "mean_from_the_stack_with_no_layer": 0.111}, "r2SCAN": {"vacuum_step_hafnia_less_silica_eV": -1.333, "slab_gap_eV": 4.28, "highest_filled_state_shares": {"O": 0.95, "Si": 0.0, "Hf": 0.05, "B": 0.0}, "lowest_empty_state_shares": {"O": 0.39, "Si": 0.0, "Hf": 0.6, "B": 0.0}, "threshold_shift_V": -0.114, "largest_force_left_eV_per_angstrom": 0.694, "dopants": {"B": {"effective_coordination_number": 2.97, "oxygen_bond_angstrom": 1.38, "share_of_its_oxygens_on_Si": 0.17, "share_of_its_oxygens_on_Hf": 0.83}}, "Si_O_Si_bridges": 44, "oxygens_on_one_Si": 8, "O_O_bonds": 0}, "structure_from_the_learned_potentials": {"cell_angstrom": [10.5, 10.5, 28.0], "elements": "O Si O O O O Si O O O Si O O Si O O Si Si Si O O Si O O O Si Si O Si O O O Si O O Si Si O O Si O Si O Si O O O O Si Si O O Si O O Si O O Si O O O O O O O Si O O O Si O O O Hf O O O O O Hf O O Hf O O Hf O O O Hf O O O Hf O O O Hf O Hf O O O O O O O O O O O Hf O O Hf Hf Hf O O Hf O O Hf Hf Hf Hf Hf Hf Hf O O O Hf Hf Hf O O O O O O Hf O O B O B O O O O B B", "tags": "0100100010110011011101001011001101001001100010000001001000010111011011111122122211121122122121122121112221121222221121222221212221111111211112121111111111", "positions_angstrom": [[7.891, 5.193, 6.575], [9.295, 1.825, 10.652], [6.822, 0.282, 8.305], [1.609, 0.13, 8.256], [1.714, 2.175, 10.454], [0.536, 1.276, 6.134], [8.693, 3.921, 7.239], [8.406, 7.182, 8.277], [3.699, 9.094, 12.044], [0.491, 7.145, 8.169], [8.85, 4.815, 10.312], [7.785, 1.73, 10.113], [2.058, 3.404, 5.625], [9.74, 7.282, 9.215], [9.92, 6.05, 10.287], [6.63, 8.35, 10.116], [4.563, 2.6, 8.514], [2.382, 8.222, 11.697], [2.771, 3.439, 10.577], [7.457, 5.621, 10.66], [5.439, 8.671, 8.008], [10.078, 9.416, 11.473], [3.94, 5.146, 5.487], [1.858, 6.798, 5.896], [2.62, 4.856, 9.815], [4.308, 0.776, 6.185], [6.28, 6.801, 10.62], [2.602, 2.64, 14.397], [6.03, 9.64, 9.159], [7.02, 7.79, 6.102], [5.702, 10.27, 12.99], [3.676, 1.179, 12.276], [7.302, 1.797, 8.571], [9.638, 8.68, 10.059], [4.41, 7.724, 5.741], [0.564, 7.515, 6.573], [5.948, 6.633, 13.691], [9.622, 7.086, 5.945], [4.414, 2.258, 5.436], [3.594, 2.562, 13.113], [9.626, 0.522, 11.605], [1.221, 1.483, 9.058], [6.127, 2.892, 8.612], [3.434, 6.524, 6.223], [2.043, 7.378, 13.042], [3.928, 3.719, 7.559], [5.436, 10.142, 5.828], [4.317, 1.161, 7.777], [8.194, 6.815, 6.696], [3.628, 3.622, 5.97], [8.135, 2.38, 7.287], [1.205, 9.315, 11.42], [0.884, 2.815, 6.554], [3.536, 6.479, 7.832], [10.127, 1.447, 9.303], [1.424, 10.497, 6.634], [8.848, 4.271, 8.8], [2.868, 0.084, 5.897], [5.616, 8.594, 6.392], [9.35, 3.443, 11.146], [0.703, 9.109, 6.315], [5.726, 6.921, 12.13], [3.001, 3.723, 12.14], [5.129, 10.452, 10.27], [10.112, 3.799, 6.466], [4.082, 2.698, 10.01], [3.456, 6.222, 9.44], [1.507, 2.741, 8.071], [5.037, 6.145, 9.809], [7.437, 7.038, 14.069], [4.594, 10.416, 11.81], [2.715, 7.373, 10.338], [3.158, 10.168, 15.172], [6.717, 6.029, 18.941], [10.147, 0.634, 21.034], [8.399, 10.018, 20.747], [3.559, 1.502, 16.622], [6.647, 9.696, 22.559], [8.398, 7.294, 20.555], [8.394, 2.045, 20.548], [9.997, 5.056, 16.587], [3.012, 7.612, 16.529], [5.78, 5.091, 14.073], [4.896, 8.549, 22.136], [10.156, 6.167, 18.829], [10.149, 1.058, 18.697], [1.396, 8.55, 22.14], [1.395, 4.772, 20.75], [0.922, 8.899, 18.195], [4.896, 10.019, 20.744], [8.396, 3.296, 22.134], [6.55, 0.8, 18.887], [8.397, 4.77, 20.747], [8.944, 3.671, 17.518], [8.372, 7.112, 18.444], [3.147, 2.003, 22.503], [3.151, 7.255, 22.512], [10.375, 5.98, 14.655], [6.646, 5.883, 21.038], [1.408, 0.574, 16.639], [9.146, 7.765, 14.502], [3.108, 0.85, 18.979], [4.894, 4.771, 20.748], [6.643, 7.255, 22.507], [6.645, 2.004, 22.501], [4.981, 6.243, 16.832], [8.673, 6.53, 16.545], [4.892, 7.296, 20.552], [6.29, 3.279, 18.354], [4.894, 2.045, 20.547], [10.143, 2.002, 22.506], [1.396, 10.02, 20.747], [3.146, 0.634, 21.032], [1.393, 7.298, 20.557], [8.338, 0.881, 16.746], [8.107, 2.132, 18.376], [8.398, 8.548, 22.138], [3.012, 3.584, 16.072], [3.145, 9.696, 22.56], [1.393, 2.047, 20.55], [4.895, 3.296, 22.133], [10.148, 9.695, 22.563], [10.144, 7.253, 22.516], [1.634, 7.124, 18.398], [10.146, 5.886, 21.041], [1.463, 1.871, 18.334], [1.394, 3.298, 22.136], [6.648, 0.633, 21.032], [3.145, 5.886, 21.04], [10.138, 9.82, 17.038], [1.173, 6.006, 16.837], [3.261, 6.012, 18.953], [6.294, 10.318, 15.962], [1.626, 7.024, 14.949], [5.053, 5.03, 18.353], [4.847, 1.779, 18.373], [6.645, 4.444, 22.561], [8.513, 9.487, 15.48], [8.668, 8.963, 18.084], [5.051, 3.678, 15.854], [4.94, 7.638, 14.497], [10.145, 4.443, 22.563], [4.988, 9.587, 14.672], [3.144, 4.444, 22.563], [0.368, 8.503, 15.542], [2.696, 0.535, 16.094], [1.186, 3.365, 17.025], [7.649, 10.398, 16.056], [9.538, 8.607, 12.763], [3.653, 3.484, 18.162], [5.102, 2.896, 13.623], [3.185, 5.575, 15.362], [3.826, 6.541, 16.218], [5.352, 3.9, 14.543]]}, "structure_after_r2SCAN": {"cell_angstrom": [10.5, 10.5, 28.0], "elements": "O Si O O O O Si O O O Si O O Si O O Si Si Si O O Si O O O Si Si O Si O O O Si O O Si Si O O Si O Si O Si O O O O Si Si O O Si O O Si O O Si O O O O O O O Si O O O Si O O O Hf O O O O O Hf O O Hf O O Hf O O O Hf O O O Hf O O O Hf O Hf O O O O O O O O O O O Hf O O Hf Hf Hf O O Hf O O Hf Hf Hf Hf Hf Hf Hf O O O Hf Hf Hf O O O O O O Hf O O B O B O O O O B B", "tags": "0100100010110011011101001011001101001001100010000001001000010111011011111122122211121122122121122121112221121222221121222221212221111111211112121111111111", "positions_angstrom": [[7.891, 5.193, 6.575], [9.3, 1.826, 10.648], [6.822, 0.282, 8.305], [1.609, 0.13, 8.256], [1.72, 2.166, 10.45], [0.536, 1.276, 6.134], [8.693, 3.921, 7.239], [8.406, 7.182, 8.277], [3.784, 9.208, 11.973], [0.491, 7.145, 8.169], [8.854, 4.812, 10.307], [7.791, 1.737, 10.112], [2.058, 3.404, 5.625], [9.74, 7.282, 9.215], [9.92, 6.05, 10.284], [6.652, 8.361, 10.095], [4.563, 2.6, 8.514], [2.476, 8.341, 11.618], [2.734, 3.471, 10.555], [7.462, 5.616, 10.634], [5.439, 8.671, 8.008], [10.157, 9.438, 11.45], [3.94, 5.146, 5.487], [1.858, 6.798, 5.896], [2.592, 4.906, 9.814], [4.308, 0.776, 6.185], [6.32, 6.823, 10.63], [3.114, 2.661, 14.435], [6.03, 9.64, 9.159], [7.02, 7.79, 6.102], [5.905, 10.214, 12.958], [4.003, 1.321, 12.281], [7.302, 1.797, 8.571], [9.662, 8.674, 10.073], [4.41, 7.724, 5.741], [0.564, 7.515, 6.573], [6.285, 6.8, 13.746], [9.622, 7.086, 5.945], [4.414, 2.258, 5.436], [3.859, 2.75, 13.007], [9.643, 0.523, 11.597], [1.221, 1.483, 9.058], [6.127, 2.892, 8.612], [3.434, 6.524, 6.223], [2.216, 7.465, 12.946], [3.928, 3.719, 7.559], [5.436, 10.142, 5.828], [4.317, 1.161, 7.777], [8.194, 6.815, 6.696], [3.628, 3.622, 5.97], [8.135, 2.38, 7.287], [1.282, 9.416, 11.34], [0.884, 2.815, 6.554], [3.536, 6.479, 7.832], [10.125, 1.451, 9.296], [1.424, 10.497, 6.634], [8.848, 4.271, 8.8], [2.868, 0.084, 5.897], [5.616, 8.594, 6.392], [9.351, 3.442, 11.145], [0.703, 9.109, 6.315], [5.974, 7.025, 12.196], [2.906, 3.733, 12.124], [5.221, 10.514, 10.27], [10.112, 3.799, 6.466], [4.066, 2.761, 9.999], [3.457, 6.256, 9.441], [1.507, 2.741, 8.071], [5.015, 6.176, 9.913], [7.506, 7.743, 14.292], [4.756, 10.47, 11.828], [2.747, 7.471, 10.265], [3.784, 10.206, 15.271], [7.241, 6.242, 18.926], [10.688, 0.863, 21.039], [8.941, 10.247, 20.752], [4.214, 1.587, 16.624], [7.189, 9.925, 22.564], [8.94, 7.523, 20.56], [8.936, 2.273, 20.553], [10.493, 5.069, 16.341], [3.434, 7.605, 16.508], [6.601, 5.251, 14.08], [5.438, 8.777, 22.141], [10.716, 6.396, 18.916], [10.694, 1.244, 18.69], [1.937, 8.779, 22.145], [1.937, 5.0, 20.755], [1.523, 9.038, 18.111], [5.438, 10.248, 20.75], [8.937, 3.524, 22.139], [7.094, 0.985, 18.897], [8.939, 4.998, 20.752], [9.49, 3.827, 17.488], [8.958, 7.225, 18.423], [3.689, 2.232, 22.508], [3.693, 7.483, 22.517], [10.753, 6.107, 14.51], [7.188, 6.112, 21.044], [2.022, 0.728, 16.646], [9.487, 7.87, 14.574], [3.628, 1.081, 18.988], [5.436, 5.0, 20.753], [7.185, 7.484, 22.512], [7.187, 2.232, 22.506], [5.369, 6.136, 16.737], [9.184, 6.587, 16.502], [5.434, 7.524, 20.557], [6.82, 3.461, 18.317], [5.436, 2.273, 20.552], [10.684, 2.231, 22.511], [1.937, 10.248, 20.752], [3.688, 0.863, 21.038], [1.935, 7.526, 20.562], [8.82, 1.072, 16.746], [8.639, 2.316, 18.369], [8.939, 8.776, 22.143], [3.654, 3.675, 16.025], [3.687, 9.925, 22.565], [1.934, 2.276, 20.555], [5.436, 3.524, 22.138], [10.69, 9.923, 22.568], [10.685, 7.481, 22.521], [2.123, 7.231, 18.358], [10.687, 6.114, 21.046], [1.983, 2.074, 18.32], [1.936, 3.526, 22.141], [7.19, 0.861, 21.037], [3.687, 6.114, 21.045], [10.722, 9.971, 17.0], [1.488, 6.157, 16.786], [3.771, 6.178, 18.958], [6.851, 10.365, 15.935], [2.033, 7.126, 14.879], [5.568, 5.225, 18.431], [5.397, 1.939, 18.374], [7.187, 4.672, 22.566], [9.116, 9.714, 15.464], [9.28, 9.062, 18.024], [5.598, 3.618, 15.477], [5.016, 7.541, 14.535], [10.687, 4.672, 22.568], [5.535, 9.51, 14.729], [3.686, 4.672, 22.568], [0.81, 8.604, 15.476], [3.317, 0.637, 16.141], [1.74, 3.498, 16.936], [8.196, 10.558, 16.05], [9.737, 8.608, 12.769], [4.226, 3.654, 18.082], [5.318, 3.478, 13.126], [3.548, 5.606, 15.262], [4.265, 6.578, 16.073], [5.849, 4.095, 14.242]]}, "run_times": ["melt and quench of 2 cells with the learned potential PET-MAD, 64 runs (154 atoms): 2,157 to 5,452 s each on 4 vCPUs (AMD EPYC, Intel Xeon).", "r²SCAN relaxation, 128 runs (154 atoms): 102 to 802 s each on 16 vCPUs (AMD EPYC, Intel Xeon).", "HSE06 single point, 4 runs (154 atoms): 323 to 417 s each on 16 vCPUs (AMD EPYC)."]}